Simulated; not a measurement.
{"formula": "Fe3Co4Ir", "space_group": "P4/mmm", "property": "magnetocrystalline anisotropy and orbital moments", "method": {"name": "r²SCAN with spin–orbit coupling, in the projected form, by second variation, summed by tetrahedra, without the spins' canting", "program": "dft", "known_error": "On 20 ferromagnetic metals in our tests, given their measured structures and orders, it had the measured easy direction for 16 and the anisotropy constant within a factor of two for 10, but another order can reverse its sign. r²SCAN has no unique form for spins that can tilt. On 60 random magnets with small cells, in the DFT code but with smearing, older PAW data and coarser k-meshes, the spin–orbit part in its multicollinear form, which we trust less, differed from the projected form's by a median of 21%, and had the other sign for 6."}, "notes": ["The anisotropy field is 2K/M, the magnetic hardness is √(K/μ₀M²), and the bound on the energy product is for a coercivity as large as that field.", "With so heavy an element, second variation can be a third off a self-consistent result.", "The anisotropy is for 0 K, and includes the dipolar energy. We haven't tested the orbital moments against measurements.", "An element's sites are numbered as they come in the structure.", "The remaining notes are on the crystal's structure and ground state.", "r²SCAN puts the magnetic metals Cr, Fe and Co too low in energy beside many of their compounds, so one that has been made can seem unstable, most of all where that element is among its competing phases.", "The magnetic orders were compared without spin–orbit coupling, which is strong on Ir, and can change which is lowest.", "r²SCAN can give a metal moments that are too large, or that the real one lacks, and can choose the wrong order."], "structure": {"cell": {"a": 4.011, "c": 5.885}, "sites": [["Fe", "1a", 0, 0, 0], ["Fe", "1b", 0, 0, 0.5], ["Fe", "1c", 0.5, 0.5, 0], ["Co", "4i", 0, 0.5, 0.2388], ["Ir", "1d", 0.5, 0.5, 0.5]], "relaxed_in": "r²SCAN", "starting_structure": "a calculated one from the Alexandria database"}, "values": {"anisotropy_constant_MJ_per_m3": 2.89, "anisotropy_energy_meV_per_magnetic_atom": 0.24, "easy_axis": "c", "direction_is_clear_of_the_k_point_error": true, "anisotropy_field_T": 3.4, "magnetic_hardness_parameter": 0.89, "bound_on_the_energy_product_kJ_per_m3": 914, "spin_magnetisation_T": 2.14, "orbital_moments_μB": {"spins along c": {"Fe1": 0.063, "Fe2": 0.107, "Fe3": 0.041, "Co": 0.056, "Ir": 0.181}, "spins along [110]": {"Fe1": 0.055, "Fe2": 0.06, "Fe3": 0.055, "Co": 0.065, "Ir": 0.188}}}, "ground_state": {"method": "r²SCAN", "program": "dft", "energy_above_hull_meV_per_atom": 26, "magnetic_order": "ferromagnetic"}, "notes_on_the_results": {"notes": ["Spin–orbit coupling is added to the collinear state by second variation. In r²SCAN the spin moments within atomic spheres are Fe1 3.07, Fe2 3.16, Fe3 3.02, Co 2.02, Ir 0.89 μB. The magnetic atoms are taken to be those of Fe1, Fe2, Fe3 and Co.", "The easy axis is c. Spins at right angles to it, along [110], cost 0.244 meV per magnetic atom more, so K = 2.89 MJ/m³, to within about 0.25 from the k-points and how they are summed.", "In meV per magnetic atom, the energy along [110] less that along c is made of +0.261 from spin–orbit coupling in second variation with smearing, −0.015 from removing the smearing and −0.003 from the dipolar fields between the atoms (without a sample's shape). Half the change in each element's spin–orbit energy is Fe +0.109, Co −0.114, Ir +0.280. That splits what two elements cause together equally between them, and would add up to the first part if second order were exact.", "Orbital moments are means over a site's atoms, projected on orthogonalised (Löwdin) atomic orbitals, in second variation, and positive where parallel to the atom's spin.", "The dipolar part is summed over the spin density of the run without spin–orbit coupling. It leaves out each atom's field on itself, taking an atom to be all the points that lie nearest to it.", "In its projected form, r²SCAN sees the spin density only along the direction that is being tested, so a tilt of the spins away from that direction has no exchange field. Symmetry lets the spins cant when they lie along some of these directions. The projected form leaves out the energy of that canting, which can exceed the whole anisotropy, and reverse its sign.", "The finest k-mesh has 15,309 points. The directions' energies are summed on it by tetrahedra, which have no smearing but converge more slowly with the k-mesh. The density, the spin and orbital moments and the elements' shares have a Gaussian smearing of 0.1 eV. The PAW data and the cutoff, of 627 eV, are the defaults of the DFT code."]}, "run_times": {"this_property": ["r²SCAN single point (8 atoms, 567 k-points, spin-polarised): 50 s on 4 vCPUs (Intel Xeon).", "NumPy and SciPy, dipolar sum over the spin density: 9 s on 4 vCPUs (Intel Xeon).", "r²SCAN single point with force-theorem magnetic anisotropy, continued from the converged state, 2 runs (8 atoms, 567 k-points, spin-polarised): 10 min (4,536-point k-mesh for the non-self-consistent bands) and 23 min (15,309-point k-mesh for the non-self-consistent bands) on 4 vCPUs (Intel Xeon).", "Together these used 2.3 vCPU-hours."]}}